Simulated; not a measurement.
{"fragment": "cyclo[C(CH2CH3)(SiH2)CHCHCHCH]", "formula": "SiC7H11", "face": "NiSi₂(111)", "about": "Part of a network of reactions for the thermal atomic layer deposition of NiSi2 on itself. The slab was cut from the crystal at rev-vdW-DF2's lattice (a = 5.437 Å), and is 10.9 Å thick, with its lowest 50% of atoms held and Si outermost. In rev-vdW-DF2 it had the lowest surface energy of 18 endings of 9 low-index faces that aren't polar, each in its smallest cell, at chemical potentials midway between those of the film's equilibria with its two neighbouring solids. In rev-vdW-DF2's tests of this slab with Cl, CO and an adatom, a finer k-mesh than the energies' moved an energy of adsorption by up to 0.02 eV (2.5%), a wider cell (where the site was the same) by 0.009 eV (1.1%), and more held layers by 0.01 eV (1.2%), where the percentages are of those energies' mean size.", "method": "Plane-wave PAW DFT. rev-vdW-DF2 made the structures and vibrations, from starts that learned potentials proposed, and r²SCAN+rVV10, optB88-vdW and RPBE are single points on those structures. optB88-vdW is close kin to rev-vdW-DF2, so their agreement shows little, and RPBE has no dispersion, so it binds large fragments too weakly. A star marks what is adsorbed. Each fragment is alone in its cell on a clean face, where a film that grows is crowded and rough. Energies are electronic, with no zero-point energy unless they say so. The slab is Ni36Si72, with its lowest 54 atoms held, in a cell of 1.15 nm² by 30 Å, with a dipole correction. Its k-mesh is 2×2 shifted for structures and 3×3 shifted for energies, which are extrapolated from a Gaussian smearing of 0.2 eV. Each energy had a search for lower electronic states. rev-vdW-DF2's also tested for a magnet, and the other methods have spin only where it found one. Free molecules and solids were relaxed in rev-vdW-DF2 too, in cells and meshes of their own, and each method has one cutoff for them and the slab. Atoms count as bonded within 1.22 times the sum of their covalent radii plus 0.1 Å, and hollows of different stacking aren't told apart. Wavenumbers are with the slab held still, so by the reduced mass the stretch of a bond to one of its atoms is too low, by up to about half where that atom is much the lighter.", "search": "The learned potential PET-MAD relaxed 112 starts, which were made by docking it at random sites. It then tried 96 changes to the lowest. Another learned potential relaxed 144 more starts. DFT relaxed 4 of the proposed structures.", "known_errors": ["Against 9 binding energies of H, O and small molecules on Ru, Rh and Ir, derived from measurements, the mean absolute error was 0.33 eV (29% of the mean size) in rev-vdW-DF2, 0.49 (43%) in r²SCAN+rVV10, 0.33 (29%) in optB88-vdW and 0.29 (25%) in RPBE. In rev-vdW-DF2, all of them were too strong. RPBE's error is mostly that of NH₃ and two alkanes, which it binds too weakly or not at all. In rev-vdW-DF2, 7 differences between them of over 0.2 eV (0.61 on average) were 25% off, and 100% had the right sign. So rev-vdW-DF2 missed our pass mark (0.2 eV and 25%, with differences under 50% off and 85% right in sign). Trends between faces are barely tested. No measured case had a halogen, a precursor or a large ligand, or was on Mo or a compound.", "A random 75 early fragments were searched again, about three times as hard and from another seed. In rev-vdW-DF2 that found a state over 0.1 eV lower (3% of a mean formation energy) in 6 of them, by at most 0.8 eV. The larger ones among them had had about 50 to 65 starts on PET-MAD, where later ones have 112."], "first_starts_that_became_something_else_on_PET-MAD": {"cyclo[C(CH2CH3)(SiH)CHCHCHCH]* + H*": 12, "[CH3][CH2][C]12[CH][CH][CH][CH]1[SiH2]2*": 11, "cyclo[C(CH2CH3)CH(SiH)CHCHCH]* + H*": 3, "cyclo[C(CH2CH3)CH(SiH2)CHCHCH]*": 2, "others": 1}, "formation_energy_eV": {"reaction": "7 CH4(g) + SiH4(g) → cyclo[C(CH2CH3)(SiH2)CHCHCHCH]* + 10.5 H2(g)", "rev-vdW-DF2": 5.89, "r²SCAN+rVV10": 6.62, "optB88-vdW": 5.82, "RPBE": 8.34, "range": "2.52 eV, 38% of their mean size (0.80 eV without RPBE)", "signs": "agree"}, "in_rev-vdW-DF2": {"bonded": "Si to 1 Si; C to 1 Si (×2)", "bonds_to_the_slab_Å": {"Si9–Si(s)": [2.31], "C12–Si(s)": [2.02], "C18–Si(s)": [2.01]}, "own_bonds_Å": {"C1–C5": 1.53, "C5–C8": 1.59, "C8–Si9": 1.92, "Si9–H10": 1.5, "Si9–H11": 1.5, "C8–C12": 1.57, "C12–C14": 1.5, "C14–C16": 1.36, "C8–C18": 1.56, "C16–C18": 1.49}, "bader_charge_e": -0.87, "bader_charges_e": {"C1": 0.03, "C5": 0.03, "C8": -0.61, "Si9": 2.05, "C12": -0.52, "C14": -0.06, "C16": -0.06, "C18": -0.52}, "work_function_eV": {"clean": 4.74, "with_it": 4.22}, "largest_move_of_a_slab_atom_Å": 0.2, "poses_and_their_eV_above_it_on_the_structures_mesh": [["Si to 1 Si; C to 1 Si (×2)", 0.0], ["Si to 1 Si; C to 1 Si (×2)", 0.04], ["Si to 1 Si; C to 1 Si (×2)", 0.06], ["Si to 1 Si; C to 1 Si (×3); C to 1 Ni", 0.52]], "structure_Å": "C1 0.00 0.00 4.81; H2 0.19 -0.19 5.88; H3 -0.55 -0.86 4.41; H4 -0.65 0.88 4.75; C5 1.33 0.23 4.09; H6 2.06 -0.54 4.40; H7 1.74 1.19 4.43; C8 1.29 0.26 2.50; Si9 1.36 -1.62 2.14; H10 0.22 -2.29 2.84; H11 2.64 -2.11 2.75; C12 2.51 1.14 2.07; H13 3.43 0.90 2.65; C14 1.98 2.51 2.34; H15 2.61 3.39 2.47; C16 0.62 2.52 2.34; H17 -0.01 3.40 2.47; C18 0.08 1.15 2.06; H19 -0.85 0.92 2.59; Si(s) 1.32 -2.22 -0.09; Si(s) 3.11 1.08 0.15; Si(s) -0.47 1.09 0.13"}, "run_times": ["a search for a fragment's poses with the learned potential PET-MAD (127 atoms): 1,151 s on 16 vCPUs (Intel Xeon).", "relaxations with a learned potential, and not DFT (127 atoms): 27 s on one shared H100.", "rev-vdW-DF2 relaxation of a slab, 5 runs (108 to 127 atoms): 33 to 455 s each on 16 vCPUs (AMD EPYC, Intel Xeon).", "rev-vdW-DF2 single point on a slab, with a search for lower electronic states, 3 runs (108 to 127 atoms): 26 to 335 s each on 16 vCPUs (AMD EPYC).", "r²SCAN+rVV10 single point on a slab, with a search for lower electronic states, 2 runs (108 to 127 atoms): 154 to 267 s each on 16 vCPUs (AMD EPYC).", "optB88-vdW single point on a slab, with a search for lower electronic states, 2 runs (108 to 127 atoms): 47 to 210 s each on 16 vCPUs (AMD EPYC, Intel Xeon).", "RPBE single point on a slab, with a search for lower electronic states, 2 runs (108 to 127 atoms): 34 to 81 s each on 16 vCPUs (AMD EPYC, Intel Xeon).", "rev-vdW-DF2 force constants of an adsorbate by finite differences in the DFT code, 4 runs (127 atoms): 702 to 2,033 s each on 16 vCPUs (Intel Xeon)."]}